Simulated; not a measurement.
{"material": "Yb₃Si₅ on InAlAs₂(110)", "family": "semiconductors under one contact", "design": {"semiconductor": "InAlAs2", "face": "(110)", "contact": "Yb3Si5"}, "name": "Yb₃Si₅ on InAlAs₂(110)", "semiconductor": "InAlAs2", "semiconductor_face": "(110)", "contact": "Yb3Si5", "contact_structure": "AlB₂ type with ordered vacancies", "contact_space_group": "P-62m", "spin": "none, so any magnetic order is left out", "terminating_element": null, "segregated_element": null, "method": "Periodic cells of alternating semiconductor and contact, each with two interfaces and its own orientation of the contact, which takes the strain. The learned potential PET-MAD chose each cell's endings and arrangement. Our DFT code then relaxed all but the semiconductor's middle in r²SCAN (PAW, 480 eV). A barrier joins r²SCAN's Fermi level to the bulk's HSE06 band edges through the electrostatic potential in that middle, with spin–orbit coupling in the valence edge. It and the interface energy are means of the cell's two interfaces. The interface energy is against the bulk semiconductor and the strained contact, whose strain energy is r²SCAN's, at the chemical potentials given, which are in the middle of any range that is left free, and against the pure element for any added atoms. What any stress in that crystal adds to their difference is taken out. The comparison with measurements doesn't test that strain energy. The interface energy with no reservoir has each cell at the potentials that favour it least, of those that the two crystals allow with the difference between the two mixed elements held as given. A relaxation has settled once its forces are under 0.12 eV/Å and the next step promises under 0.03 eV, or once they are under 0.35 eV/Å and two steps have gained under 0.03 eV.", "check_against_measurements": {"summary": "The calculated electron barriers were compared with 84 published values, for cleanly laid metals and a few silicides on 16 semiconductors, and their difference between two semiconductors under one contact was 0.42 eV off (root mean square), or 0.38 eV without two partly finished cases. Diamond, SiC, GaN and ZnO were then set aside, as their barriers had been 0.6 to 1.2 eV off in separate checks of changing the contact, and on the other eleven it was 0.30 eV off, against 0.58 eV for predicting none, with barriers that were 0.16 eV too low on average, and nearly 0.4 eV on ZnS, ZnTe and CdTe. The difference between two contacts on one III–V crystal was worse than predicting none, and so was that between two nitrides or other such compounds on Si or Ge. On Ge, counting a later comparison, six of the seven contacts that were calculated under 0.35 eV measure 0.49 to 0.60. The ordered alloys, InAs, GaSb, AlSb, AlP, BP, BAs, BeTe, CdSe, the polar faces of CdS, compound contacts on any of these but Si and Ge, hole barriers, interface energies and the effect of changing the face are unchecked.", "properties": {"electron barrier": {"bar": "missed, with an error in a change of 0.42 eV, against a bar of 0.40 and 1.50 for predicting no change, once two partly finished cases are counted", "least_change_taken_as_resolved": "0.45 eV"}}, "failed": {"a barrier's change between two contacts on one III–V crystal": "an error in a change of 0.22 eV, against a bar of 0.40 and 0.17 for predicting no change", "a barrier's change between two nitrides or other such compounds on Si or Ge": "an error in a change of 0.36 eV, against a bar of 0.40 and 0.26 for predicting no change"}}, "notes": ["arsenic's chemical potential is against its layers as r²SCAN relaxed them, which lie much further apart than in grey arsenic", "every interface is clean and at 0 K; the search lets the outer 3 to 4 Å of each crystal mix, which for a reactive metal can take up most or all of the contact, as that may be only 11 Å thick", "the search is short and can miss the lowest arrangement, and the barriers have no image lowering or band bending", "the k-mesh is shifted to leave out the zone's centre, so states at a band's very edge aren't sampled; a negative barrier means that the Fermi level lies in the band, and its size is rough", "VASP supplied the band edges' small steps from the k-mesh to the true extrema, and the spin–orbit shift", "the two mixed elements' chemical potentials differ as the energies of formation of InAs and AlAs do, or as nearly as the contact allows", "InAlAs₂ is an ordered crystal, which stands for the alloy with equal parts"], "caution": "Some of these results are doubtful; see the notes after them.", "electron_barrier_eV": 0.3, "hole_barrier_eV": 1.06, "hse06_band_gap_eV": 1.36, "interface_energy_J_per_m2": -0.27, "interface_energy_with_no_reservoir_J_per_m2": 0.39, "values_are": "means over the cells", "cells_without_a_result": 0, "barrier_standard_error_eV": 0.14, "barrier_standard_error_is": "from the 0.14 eV by which such a contact's cells usually scatter", "chemical_potentials_against_the_elements_eV": {"In": -0.37, "Al": -0.85, "As": -0.37, "Yb": -0.79, "Si": -0.47}, "cells": [{"contact_face": "(11-20)", "contact_strains_percent": [2.3, 0.9], "area_angstrom2": 98.1, "formula": "Al21As52In24Si40Yb31", "electron_barrier_eV": 0.3, "hole_barrier_eV": 1.06, "interface_energy_J_per_m2": -0.27, "rough_electron_barriers_at_the_semiconductors_upper_and_lower_faces_from_the_field_in_its_middle_eV": [0.18, 0.41], "k_mesh": [4, 2, 1], "largest_force_eV_per_angstrom": 0.196, "relaxation_settled": false, "thickest_mixed_layer_angstrom": 1.7, "contact_atoms": 71, "contact_atoms_over_3.6_angstrom_from_the_semiconductors": 42, "structure_from_the_learned_potential": {"lattice_angstrom": [[8.311, 0.0, 0.0], [0.0, 11.803, 0.0], [-4.179, 0.343, 41.238]], "species": ["Si", "Si", "Si", "Si", "Si", "Si", "Si", "Si", "Si", "Si", "Yb", "Yb", "Yb", "Yb", "Yb", "Yb", "As", "As", "As", "As", "Yb", "As", "As", "In", "In", "As", "As", "In", "In", "Al", "Al", "Al", "Al", "As", "As", "As", "As", "As", "As", "As", "As", "In", "In", "In", "In", "Al", "As", "Al", "As", "Al", "As", "Al", "As", "As", "As", "As", "As", "In", "In", "In", "In", "Al", "As", "Al", "As", "Al", "As", "Al", "As", "As", "As", "As", "As", "In", "In", "In", "In", "Al", "As", "Al", "As", "Al", "As", "Al", "As", "As", "As", "As", "As", "In", "In", "In", "In", "Al", "Al", "As", "Al", "Al", "As", "As", "As", "In", "In", "As", "As", "Al", "As", "As", "In", "In", "As", "As", "Yb", "Yb", "Yb", "Yb", "Yb", "Yb", "As", "Si", "As", "Si", "Si", "Si", "Si", "Si", "Si", "Si", "Si", "Si", "Yb", "Yb", "Yb", "Yb", "Yb", "Yb", "Si", "Si", "Si", "Si", "Si", "Si", "Si", "Si", "Si", "Si", "Yb", "Yb", "Yb", "Yb", "Yb", "Yb", "Si", "Si", "Si", "Si", "Si", "Si", "Si", "Si", "Si", "Si", "Yb", "Yb", "Yb", "Yb", "Yb", "Yb"], "cartesian_positions_angstrom": [[2.086, 7.053, -15.394], [6.242, 7.031, -15.311], [2.087, 3.086, -15.084], [6.244, 3.098, -15.017], [2.086, 11.109, -15.034], [6.242, 11.095, -14.983], [2.088, 9.006, -14.106], [6.24, 8.974, -14.058], [2.085, 5.129, -13.964], [6.241, 5.16, -13.836], [0.088, 7.064, -12.957], [4.083, 7.063, -12.956], [4.15, 3.277, -12.548], [8.327, 3.277, -12.547], [8.311, 11.056, -12.326], [4.168, 11.056, -12.325], [2.088, 8.834, -11.782], [2.084, 1.358, -11.869], [6.245, 8.704, -11.707], [6.24, 1.371, -11.815], [6.24, 6.134, -10.202], [4.072, 4.416, -9.532], [0.094, 4.413, -9.526], [2.084, 2.604, -9.559], [6.238, 2.693, -9.518], [4.105, 10.737, -9.282], [0.047, 10.737, -9.282], [2.075, 9.186, -8.965], [6.231, 9.374, -8.945], [4.121, 5.742, -7.378], [0.042, 5.743, -7.377], [8.317, 11.894, -7.184], [4.153, 11.893, -7.183], [6.237, 7.175, -7.377], [2.081, 7.174, -7.32], [6.234, 1.388, -7.257], [2.08, 1.395, -7.245], [8.311, 10.455, -5.194], [8.311, 4.554, -5.194], [4.156, 10.455, -5.194], [4.156, 4.554, -5.194], [6.233, 8.852, -5.194], [6.233, 2.951, -5.194], [2.078, 8.852, -5.194], [2.078, 2.951, -5.194], [8.311, 0.0, -3.117], [6.233, 7.249, -3.117], [8.311, 5.901, -3.117], [6.233, 1.348, -3.117], [4.156, 0.0, -3.117], [2.078, 7.249, -3.117], [4.156, 5.901, -3.117], [2.078, 1.348, -3.117], [8.311, 10.455, -1.039], [8.311, 4.554, -1.039], [4.156, 10.455, -1.039], [4.156, 4.554, -1.039], [6.233, 8.852, -1.039], [6.233, 2.951, -1.039], [2.078, 8.852, -1.039], [2.078, 2.951, -1.039], [8.311, 0.0, 1.039], [6.233, 7.249, 1.039], [8.311, 5.901, 1.039], [6.233, 1.348, 1.039], [4.156, 0.0, 1.039], [2.078, 7.249, 1.039], [4.156, 5.901, 1.039], [2.078, 1.348, 1.039], [8.311, 10.455, 3.117], [8.311, 4.554, 3.117], [4.156, 10.455, 3.117], [4.156, 4.554, 3.117], [6.233, 8.852, 3.117], [6.233, 2.951, 3.117], [2.078, 8.852, 3.117], [2.078, 2.951, 3.117], [8.311, 0.0, 5.194], [6.233, 7.249, 5.194], [8.311, 5.901, 5.194], [6.233, 1.348, 5.194], [4.156, 0.0, 5.194], [2.078, 7.249, 5.194], [4.156, 5.901, 5.194], [2.078, 1.348, 5.194], [0.004, 10.494, 7.28], [4.149, 10.495, 7.279], [4.179, 4.516, 7.29], [8.286, 4.514, 7.289], [2.076, 2.966, 7.232], [6.23, 8.904, 7.233], [2.075, 8.88, 7.262], [6.231, 2.9, 7.274], [8.288, 5.955, 9.29], [4.17, 5.956, 9.292], [2.074, 7.223, 9.265], [8.234, 11.727, 9.412], [4.223, 11.73, 9.411], [6.23, 7.296, 9.27], [6.229, 1.391, 9.455], [2.072, 1.333, 9.519], [2.076, 3.468, 11.194], [6.232, 3.328, 11.257], [4.151, 10.264, 11.428], [-0.001, 10.267, 11.433], [2.077, 11.491, 11.554], [8.27, 4.975, 11.582], [4.195, 4.975, 11.583], [2.074, 8.306, 11.646], [6.237, 8.287, 11.727], [2.074, 1.561, 13.236], [6.232, 1.468, 13.303], [4.123, 7.367, 14.106], [0.037, 7.367, 14.109], [4.184, 11.369, 14.259], [8.282, 11.369, 14.262], [4.165, 3.495, 14.274], [8.295, 3.495, 14.274], [2.082, 9.426, 15.302], [6.233, 9.374, 15.343], [6.234, 5.483, 15.339], [2.076, 5.462, 15.378], [2.078, 1.547, 15.631], [6.228, 1.533, 15.653], [6.217, 7.502, 16.693], [2.064, 7.366, 16.697], [6.223, 11.278, 16.744], [2.064, 3.572, 16.752], [2.064, 11.365, 16.758], [6.221, 3.506, 16.784], [4.152, 5.455, 17.877], [8.293, 5.455, 17.877], [4.124, 9.403, 17.863], [8.322, 9.403, 17.863], [4.141, 1.526, 17.929], [8.307, 1.527, 17.929], [6.227, 7.443, 19.048], [2.07, 7.412, 19.056], [6.225, 11.497, 19.101], [2.071, 11.478, 19.099], [6.229, 3.365, 19.109], [2.073, 3.368, 19.112], [6.217, 5.427, 20.224], [2.063, 5.412, 20.248], [6.217, 9.452, 20.232], [2.061, 9.429, 20.235], [4.139, 11.394, 21.425], [8.303, 11.394, 21.424], [4.138, 3.458, 21.425], [8.304, 3.458, 21.425], [4.144, 7.429, 21.437], [8.297, 7.429, 21.437], [6.221, 1.52, 22.564], [2.065, 1.521, 22.596], [6.223, 5.544, 22.589], [2.068, 5.545, 22.606], [6.226, 9.316, 22.604], [2.07, 9.312, 22.607], [6.216, 11.356, 23.82], [2.06, 11.348, 23.84], [6.217, 3.502, 23.783], [2.062, 3.511, 23.818], [4.133, 5.437, 24.936], [8.303, 5.436, 24.936], [4.129, 9.365, 24.877], [8.308, 9.364, 24.876], [4.132, 1.528, 25.067], [8.301, 1.527, 25.067]]}, "structure_relaxed_in_r2scan": {"lattice_angstrom": [[8.311, 0.0, 0.0], [0.0, 11.803, 0.0], [-4.178, 0.345, 40.79]], "species": ["Si", "Si", "Si", "Si", "Si", "Si", "Si", "Si", "Si", "Si", "Yb", "Yb", "Yb", "Yb", "Yb", "Yb", "As", "As", "As", "As", "Yb", "As", "As", "In", "In", "As", "As", "In", "In", "Al", "Al", "Al", "Al", "As", "As", "As", "As", "As", "As", "As", "As", "In", "In", "In", "In", "Al", "As", "Al", "As", "Al", "As", "Al", "As", "As", "As", "As", "As", "In", "In", "In", "In", "Al", "As", "Al", "As", "Al", "As", "Al", "As", "As", "As", "As", "As", "In", "In", "In", "In", "Al", "As", "Al", "As", "Al", "As", "Al", "As", "As", "As", "As", "As", "In", "In", "In", "In", "Al", "Al", "As", "Al", "Al", "As", "As", "As", "In", "In", "As", "As", "Al", "As", "As", "In", "In", "As", "As", "Yb", "Yb", "Yb", "Yb", "Yb", "Yb", "As", "Si", "As", "Si", "Si", "Si", "Si", "Si", "Si", "Si", "Si", "Si", "Yb", "Yb", "Yb", "Yb", "Yb", "Yb", "Si", "Si", "Si", "Si", "Si", "Si", "Si", "Si", "Si", "Si", "Yb", "Yb", "Yb", "Yb", "Yb", "Yb", "Si", "Si", "Si", "Si", "Si", "Si", "Si", "Si", "Si", "Si", "Yb", "Yb", "Yb", "Yb", "Yb", "Yb"], "cartesian_positions_angstrom": [[2.086, 7.025, -15.402], [6.242, 6.997, -15.317], [2.086, 2.997, -14.853], [6.242, 2.993, -14.772], [2.086, 11.178, -14.839], [6.242, 11.162, -14.802], [2.086, 8.999, -14.024], [6.242, 8.971, -13.99], [2.086, 5.123, -13.826], [6.241, 5.142, -13.683], [0.068, 7.077, -12.994], [4.103, 7.077, -12.996], [4.138, 3.263, -12.495], [8.342, 3.262, -12.495], [8.324, 10.986, -12.294], [4.155, 10.986, -12.295], [2.086, 8.692, -11.718], [2.084, 1.33, -11.898], [6.241, 8.578, -11.652], [6.239, 1.359, -11.878], [6.238, 6.094, -10.192], [4.08, 4.436, -9.55], [0.083, 4.436, -9.549], [2.082, 2.608, -9.588], [6.238, 2.697, -9.561], [4.113, 10.777, -9.297], [0.045, 10.777, -9.297], [2.079, 9.205, -9.033], [6.234, 9.37, -9.014], [4.119, 5.762, -7.396], [0.04, 5.762, -7.395], [8.315, 11.9, -7.197], [4.156, 11.9, -7.197], [6.235, 7.176, -7.403], [2.08, 7.196, -7.335], [6.236, 1.407, -7.258], [2.08, 1.41, -7.244], [8.311, 10.455, -5.194], [8.311, 4.554, -5.194], [4.156, 10.455, -5.194], [4.156, 4.554, -5.194], [6.233, 8.852, -5.194], [6.233, 2.951, -5.194], [2.078, 8.852, -5.194], [2.078, 2.951, -5.194], [8.311, 0.0, -3.117], [6.233, 7.249, -3.117], [8.311, 5.901, -3.117], [6.233, 1.348, -3.117], [4.156, 0.0, -3.117], [2.078, 7.249, -3.117], [4.156, 5.901, -3.117], [2.078, 1.348, -3.117], [8.311, 10.455, -1.039], [8.311, 4.554, -1.039], [4.156, 10.455, -1.039], [4.156, 4.554, -1.039], [6.233, 8.852, -1.039], [6.233, 2.951, -1.039], [2.078, 8.852, -1.039], [2.078, 2.951, -1.039], [8.311, 0.0, 1.039], [6.233, 7.249, 1.039], [8.311, 5.901, 1.039], [6.233, 1.348, 1.039], [4.156, 0.0, 1.039], [2.078, 7.249, 1.039], [4.156, 5.901, 1.039], [2.078, 1.348, 1.039], [8.311, 10.455, 3.117], [8.311, 4.554, 3.117], [4.156, 10.455, 3.117], [4.156, 4.554, 3.117], [6.233, 8.852, 3.117], [6.233, 2.951, 3.117], [2.078, 8.852, 3.117], [2.078, 2.951, 3.117], [8.311, 0.0, 5.194], [6.233, 7.249, 5.194], [8.311, 5.901, 5.194], [6.233, 1.348, 5.194], [4.156, 0.0, 5.194], [2.078, 7.249, 5.194], [4.156, 5.901, 5.194], [2.078, 1.348, 5.194], [0.005, 10.493, 7.3], [4.146, 10.494, 7.3], [4.175, 4.524, 7.3], [8.288, 4.524, 7.3], [2.076, 2.955, 7.269], [6.231, 8.886, 7.278], [2.076, 8.861, 7.304], [6.231, 2.891, 7.311], [8.285, 5.94, 9.354], [4.174, 5.941, 9.355], [2.074, 7.225, 9.321], [8.242, 11.718, 9.476], [4.217, 11.718, 9.476], [6.23, 7.302, 9.336], [6.23, 1.389, 9.493], [2.074, 1.337, 9.567], [2.073, 3.461, 11.284], [6.228, 3.296, 11.362], [4.159, 10.3, 11.536], [-0.012, 10.301, 11.536], [2.074, 11.518, 11.696], [8.264, 4.953, 11.66], [4.193, 4.953, 11.661], [2.072, 8.327, 11.752], [6.23, 8.31, 11.848], [2.07, 1.589, 13.313], [6.227, 1.43, 13.326], [4.12, 7.37, 14.264], [0.024, 7.369, 14.265], [4.171, 11.445, 14.403], [8.282, 11.445, 14.402], [4.175, 3.444, 14.415], [8.277, 3.444, 14.415], [2.072, 9.445, 15.171], [6.227, 9.408, 15.302], [6.227, 5.479, 15.282], [2.072, 5.443, 15.341], [2.073, 1.541, 15.682], [6.227, 1.549, 15.674], [6.22, 7.506, 16.654], [2.065, 7.396, 16.654], [6.223, 11.278, 16.767], [2.065, 3.589, 16.785], [2.066, 11.313, 16.792], [6.221, 3.541, 16.83], [4.143, 5.469, 17.851], [8.301, 5.469, 17.851], [4.136, 9.401, 17.838], [8.308, 9.401, 17.838], [4.142, 1.534, 17.799], [8.304, 1.535, 17.799], [6.223, 7.44, 18.987], [2.067, 7.417, 18.989], [6.223, 11.603, 19.106], [2.068, 11.6, 19.123], [6.224, 3.252, 19.158], [2.068, 3.277, 19.121], [6.22, 5.394, 20.162], [2.065, 5.394, 20.179], [6.22, 9.482, 20.151], [2.064, 9.466, 20.15], [4.142, 11.313, 21.359], [8.298, 11.314, 21.358], [4.131, 3.554, 21.373], [8.309, 3.555, 21.374], [4.141, 7.43, 21.253], [8.3, 7.43, 21.253], [6.221, 1.527, 22.268], [2.065, 1.518, 22.312], [6.221, 5.646, 22.532], [2.065, 5.628, 22.547], [6.221, 9.234, 22.519], [2.065, 9.228, 22.518], [6.218, 11.363, 23.608], [2.062, 11.352, 23.634], [6.219, 3.502, 23.573], [2.064, 3.504, 23.621], [4.131, 5.306, 24.783], [8.307, 5.306, 24.783], [4.134, 9.452, 24.687], [8.304, 9.452, 24.687], [4.139, 1.529, 24.71], [8.299, 1.529, 24.71]]}}], "notes_on_the_results": {"notes": ["in cell 1 the two interfaces together are rich in the semiconductor's anions, as the search could choose among a face's endings and add atoms; a real contact with fewer to draw on could have another barrier", "the relaxation of cell 1 stopped before it had settled, so those values aren't a fully relaxed interface's", "in its cell the two crystals have mixed, so the interface isn't abrupt: the barrier there is that of the mixed layer found, and not of the contact's own crystal and face, and the interface energy includes the heat of that reaction, as far as this thin cell and short search let it go", "the search could add or remove atoms at the chemical potentials given, as if from a reservoir, and the interface energy includes what that gained; had the two crystals been their only source, with pure elements left over or the alloy's proportions shifted, the same cells would give 0.39 J/m², or less if those elements reacted in turn", "the learned potential has this contact's own cell up to 6% from r²SCAN's, so its choice of cells is less sure"]}, "run_times": ["structure search with the learned potential PET-MAD (168 atoms): 385 s on 16 vCPUs (Intel Xeon).", "r²SCAN relaxation in our DFT code (168 atoms): 4,327 s on 16 vCPUs (Intel Xeon).", "r²SCAN single point in our DFT code (168 atoms): 6,011 s on 16 vCPUs (AMD EPYC).", "r²SCAN relaxation of the bulk contact, strained and unstrained, in our DFT code (8 atoms): 141 s on 4 vCPUs (AMD EPYC)."]}